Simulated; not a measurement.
{"formula": "ZnGa5Sn", "space_group": "P4/mmm", "property": "plasma frequency and Fermi velocity", "method": {"name": "r²SCAN", "program": "The DFT code and BoltzTraP2 26.3.1", "known_error": "In our tests on 28 metals, its plasma frequencies missed the measured ones by 13% in the median and were mostly too high, most of all in the magnets Fe and FeSn, at 1.7 and 2.6 times the measured."}, "notes": ["BoltzTraP2 interpolated the bands from 918 irreducible k-points. The sums over the Fermi surface are at 300 K, without spin–orbit coupling. The plasma frequency is Drude's, unscreened. All electrons are taken to have one mean free path λ, which isn't calculated. Correlations that make electrons heavier are left out.", "The remaining notes are on the crystal's structure and ground state.", "r²SCAN puts grey tin, the reference for Sn, about 0.1 eV per atom too far below white tin, the metal (against the real difference in Mehl et al., arXiv:2010.07168). So a metal's formation energy can be about 0.1 eV too high for each Sn atom, as our fit to measured intermetallics also finds, with a wide scatter. That changes its energy above the hull only where elemental Sn is a competing phase."], "values": {"plasma_frequency_eV": 8.89, "rms_fermi_velocity_1e5_m_per_s": 13.0, "resistivity_times_mean_free_path_1e-16_ohm_m2": 8.5, "lowest_plasma_frequency_eV": 8.66, "highest_plasma_frequency_eV": 9.0, "resistivity_times_mean_free_path_along_best_axis_1e-16_ohm_m2": 8.25, "resistivity_times_mean_free_path_along_worst_axis_1e-16_ohm_m2": 9.04}, "structure": {"cell": {"a": 4.081, "c": 8.223}, "sites": [["Zn", "1a", 0, 0, 0], ["Ga", "1c", 0.5, 0.5, 0], ["Ga", "4i", 0, 0.5, 0.2409], ["Sn", "1d", 0.5, 0.5, 0.5]], "relaxed_in": "r²SCAN", "starting_structure": "a calculated one from the Alexandria database"}, "ground_state": {"method": "r²SCAN", "program": "dft", "energy_above_hull_meV_per_atom": 140, "magnetic_order": "none"}, "notes_on_the_results": {"notes": ["The plasma frequency is 9.00 eV in the ab plane and 8.66 along c, with a root mean square of 8.89. On their own k-mesh, these sums have 0.35 states per eV and atom at the Fermi level.", "The resistivity times λ is 8.25 × 10⁻¹⁶ Ω m² in the ab plane and 9.04 along c, with a harmonic mean of 8.50."]}, "run_times": {"this_property": ["r²SCAN single point with band energies, 2 runs (7 atoms, 384 k-points): 14 s (bands at 65 k-points) and 14 s (bands at 160 k-points) on 4 vCPUs (AMD EPYC).", "r²SCAN single point with band energies, 5 runs (7 atoms, 384 k-points): from 8 s (bands at 360 k-points) to 16 s (bands at 918 k-points) on 16 vCPUs (AMD EPYC), summing to 49 s.", "BoltzTraP2, band interpolation and Boltzmann transport, 4 runs (7 atoms): from 16 s (6 bands, 65 irreducible k-points) to 26 s (7 bands, 918 irreducible k-points) on 4 vCPUs (Intel Xeon), summing to 85 s.", "Together these used 21 vCPU-minutes."]}}